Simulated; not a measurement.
{"formula": "AgInS2", "space_group": "Pna2_1", "property": "point defect", "of": {"defect": "In on S's site", "site": ["S", "4a", 0.0892, 0.1285, 0.3786]}, "method": {"name": "HSE06 supercell at one k-point, with the atoms held where r²SCAN left them after a search in PBEsol, and corrected for its size", "program": "VASP 6.6.1, with our DFT code for the band gap and the permittivities, and pydefect 0.10.1 for the correction", "known_error": "This sort of defect wasn't checked systematically, but donors' levels deeper than 0.1 eV were 0.3 eV from measured ones on average, and anion vacancies' 0.5 eV."}, "notes": ["The remaining notes are on the crystal's structure and ground state.", "r²SCAN puts Cu's and Ag's filled d levels too high, so such a compound's gap is typically 0.6 to 1.1 eV too narrow, and can close."], "caution": "Some of these results are doubtful; see the notes after them.", "values": {"host_band_gap_eV": 1.6, "stable_charges": [3, 1, 0], "further_charges_may_be_stable": true, "transition_levels": [{"charges": "+3/+1", "above_valence_band_eV": 0.55, "below_conduction_band_eV": 1.06}, {"charges": "+1/0", "above_valence_band_eV": 1.48, "below_conduction_band_eV": 0.12}]}, "structure": {"cell": {"a": 7.049, "b": 8.297, "c": 6.744}, "sites": [["Ag", "4a", 0.0883, 0.124, 0], ["In", "4a", 0.0771, 0.6258, -0.0046], ["S", "4a", 0.0719, 0.6217, 0.3637], ["S", "4a", 0.0892, 0.1285, 0.3786]], "relaxed_in": "r²SCAN", "starting_structure": "a measured one from the Crystallography Open Database"}, "ground_state": {"method": "r²SCAN", "program": "our DFT code", "energy_above_hull_meV_per_atom": 0, "magnetic_order": "none"}, "notes_on_the_results": {"notes": ["Charges from +3 to −3 were calculated, in a supercell of 48 atoms whose images lie 9.8 Å apart. There, at one mean-value k-point, away from Γ, VASP relaxed 21 defect structures with PBEsol, and then, with r²SCAN, the best at each charge that the defect held. A relaxation stops, often at its first step in the second functional, once it is predicted to gain under 4 meV more in the first or 8 meV in the second, and that gain is counted. One that runs out of steps may have up to 50 meV left. The size correction (after Kumagai and Oba) uses a static permittivity of 9.1 to 9.7 by axis. Of two sites it is on the one that is lowest at a charge of −3, by 0.14 eV in PBEsol. Its other charges were started only there, and on another site its levels may differ.", "VASP then ran HSE06 on five of the defect's structures and on the perfect cell, with the atoms held. Those are the states that were stable in r²SCAN or might become so, and the hybrid hasn't tested any other charge. The valence-band top is the perfect cell's highest level, moved by r²SCAN's step from its k-point to the true top, and the gap of 1.6 eV is HSE06's by our DFT code.", "As the Fermi level rises through the gap, the defect's charge goes from +3 to +1, then 0. (+3/+1) lies 0.55 eV above the valence-band top and 1.06 eV below the conduction-band bottom. It takes more than one electron at once (negative U), and there the charge +2 lies 0.35 eV higher. (+1/0) lies 1.48 eV above the valence-band top and 0.12 eV below the conduction-band bottom. No negative state was found to be stable in the gap (though the crossing (0/−1) lies only 0.14 eV inside the conduction band).", "Counting from the valence-band top, the study from r²SCAN's energies, in the same gap, has (+3/+1) at 0.50 eV; (+1/0) at 1.43 eV.", "At a charge of 0, with one unpaired electron and 32% of the atoms' spin on one In, it has 2 In at 2.80 Å and 2 Ag at 2.83 to 2.90 Å, where S had 2 In at 2.48 Å and 2 Ag at 2.56 Å, and lies 0.6 Å off the site. At a charge of +1, it has 2 Ag at 2.83 Å, 3 S at 3.18 to 3.27 Å and 1 In at 3.24 Å, where S had 2 In at 2.48 Å and 2 Ag at 2.56 Å (of which 1 In is now 3.55 Å away), and lies 1.4 Å off the site, and 2 Ag atoms have moved 0.8 to 0.9 Å away from the defect's site. At a charge of +3, it has 2 Ag at 2.84 to 2.88 Å and 3 S at 3.03 to 3.37 Å, where S had 2 In at 2.48 Å and 2 Ag at 2.56 Å (of which 2 In are now 3.87 to 4.48 Å away), and lies 1.1 Å off the site, and 2 In atoms have moved 0.9 to 1.2 Å away from the defect's site.", "No charge more positive than +3 was calculated, though it may reach one, so a level may be missing. Only the nearest neighbours are listed, so longer bonds may be left out.", "Another form of this crystal is 1 meV per atom lower, so this one may be unstable to a distortion that this supercell can't hold."]}, "run_times": {"this_property": ["Our DFT code, r²SCAN single point (16 atoms, 36 k-points): 14 s on 4 vCPUs (AMD EPYC).", "Our DFT code, HSE06 single point (16 atoms, 54 k-points): 3.7 min on 16 vCPUs (AMD EPYC).", "Our DFT code, r²SCAN single point with band energies (16 atoms, 54 k-points, bands at 4 k-points): 22 s on 4 vCPUs (AMD EPYC).", "Our DFT code, r²SCAN DFPT Γ-point phonons, permittivity and Born charges with their ground state (16 atoms, 72 k-points, 294-point k-mesh for the density and further k-points of its own for the field's response): 3.9 min on 16 vCPUs (AMD EPYC).", "pydefect, finite-size charge corrections, 31 runs: 2 to 4 s each on 4 vCPUs, summing to 68 s.", "Its runs, timed or not, include those on the perfect crystal, and the semilocal search for the defect's structures."]}}